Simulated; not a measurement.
{"fragment": "TaBr2", "formula": "TaBr2", "face": "TaSi₂(10-12)", "about": "Part of a network of reactions for the thermal atomic layer deposition of TaSi2 on itself. The slab was cut from the crystal at rev-vdW-DF2's lattice (a = 4.800, c = 6.586 Å), and is 7.6 Å thick, with its lowest 52% of atoms held and Si outermost. In rev-vdW-DF2 it had the lowest surface energy of 24 endings of 6 low-index faces that aren't polar, each in its smallest cell, at chemical potentials midway between those of the film's equilibria with its two neighbouring solids. In rev-vdW-DF2's tests of this slab with Cl, CO and an adatom, a finer k-mesh than the energies' moved an energy of adsorption by up to 0.009 eV (0.6%), a wider cell (where the site was the same) by 0.01 eV (0.7%), and more held layers by 0.06 eV (3.8%), where the percentages are of those energies' mean size.", "method": "Plane-wave PAW DFT. rev-vdW-DF2 made the structures and vibrations, from starts that learned potentials proposed, and r²SCAN+rVV10, optB88-vdW and RPBE are single points on those structures. optB88-vdW is close kin to rev-vdW-DF2, so their agreement shows little, and RPBE has no dispersion, so it binds large fragments too weakly. A star marks what is adsorbed. Each fragment is alone in its cell on a clean face, where a film that grows is crowded and rough. Energies are electronic, with no zero-point energy unless they say so. The slab is Ta27Si60, with its lowest 45 atoms held, in a cell of 1.53 nm² by 25 Å, with a dipole correction. Its k-mesh is 2×2 shifted for structures and 3×3 shifted for energies, which are extrapolated from a Gaussian smearing of 0.2 eV. Each energy had a search for lower electronic states. rev-vdW-DF2's also tested for a magnet, and the other methods have spin only where it found one. Free molecules and solids were relaxed in rev-vdW-DF2 too, in cells and meshes of their own, and each method has one cutoff for them and the slab. Atoms count as bonded within 1.22 times the sum of their covalent radii plus 0.1 Å, and hollows of different stacking aren't told apart. Wavenumbers are with the slab held still, so by the reduced mass the stretch of a bond to one of its atoms is too low, by up to about half where that atom is much the lighter.", "search": "The learned potential PET-MAD relaxed 112 starts, which were made by docking it at random sites. It then tried 64 changes to the lowest. Another learned potential relaxed 144 more starts. DFT relaxed 5 of the proposed structures.", "known_errors": ["Against 9 binding energies of H, O and small molecules on Ru, Rh and Ir, derived from measurements, the mean absolute error was 0.33 eV (29% of the mean size) in rev-vdW-DF2, 0.49 (43%) in r²SCAN+rVV10, 0.33 (29%) in optB88-vdW and 0.29 (25%) in RPBE. In rev-vdW-DF2, all of them were too strong. RPBE's error is mostly that of NH₃ and two alkanes, which it binds too weakly or not at all. In rev-vdW-DF2, 7 differences between them of over 0.2 eV (0.61 on average) were 25% off, and 100% had the right sign. So rev-vdW-DF2 missed our pass mark (0.2 eV and 25%, with differences under 50% off and 85% right in sign). Trends between faces are barely tested. No measured case had a halogen, a precursor or a large ligand, or was on Mo or a compound.", "In all 26 whole reactions that were checked against tabulated enthalpies (of metal halides, carbonyls and RuO₄), all four methods put the way from the gaseous precursor to the film too far uphill, by a mean 1.6 to 1.9 eV a molecule (47% to 57% of the mean size). Their spread doesn't show this error, and how it's shared among the steps is unknown.", "A random 75 early fragments were searched again, about three times as hard and from another seed. In rev-vdW-DF2 that found a state over 0.1 eV lower (3% of a mean formation energy) in 6 of them, by at most 0.8 eV. The larger ones among them had had about 50 to 65 starts on PET-MAD, where later ones have 112."], "first_starts_that_became_something_else_on_PET-MAD": {"TaBr* + Br*": 6}, "formation_energy_eV": {"reaction": "Ta(solid) + 2 HBr(g) → TaBr2* + H2(g)", "rev-vdW-DF2": -3.12, "r²SCAN+rVV10": -3.36, "optB88-vdW": -3.19, "RPBE": -2.56, "range": "0.80 eV, 26% of their mean size (0.24 eV without RPBE)", "signs": "agree"}, "in_rev-vdW-DF2": {"bonded": "Ta to 5 Si and 2 Ta; Br to 1 Ta", "bonds_to_the_slab_Å": {"Ta1–Si(s)": [2.56, 2.59, 2.65, 2.73, 3.14], "Ta1–Ta(s)": [3.06, 3.33], "Br3–Ta(s)": [2.79]}, "own_bonds_Å": {"Ta1–Br2": 2.47, "Ta1–Br3": 2.69}, "bader_charge_e": 0.17, "bader_charges_e": {"Ta1": 1.2, "Br2": -0.51, "Br3": -0.52}, "work_function_eV": {"clean": 4.94, "with_it": 5.05}, "d_band_centre_of_the_bonded_atoms_when_clean_eV": 0.62, "largest_move_of_a_slab_atom_Å": 0.21, "wavenumbers_cm-1": "29 42 55 75 99 118 132 166 243", "poses_and_their_eV_above_it_on_the_structures_mesh": [["Ta to 5 Si and 2 Ta; Br to 1 Ta", 0.0], ["Ta to 5 Si and 2 Ta; Br to 1 Ta", 0.05], ["Ta to 4 Si and 2 Ta; Br to 1 Ta", 0.05], ["Ta to 3 Si and 3 Ta; Br to 2 Ta", 0.09]], "structure_Å": "Ta1 0.00 0.00 0.96; Br2 0.30 -1.18 3.11; Br3 0.48 2.39 2.10; Si(s) -0.27 -0.02 -1.61; Ta(s) 0.52 2.53 -0.68; Ta(s) -2.68 -1.01 -0.75; Si(s) 1.55 -1.58 -0.64; Si(s) 2.34 0.73 -0.07; Si(s) -1.01 -2.80 -0.05; Si(s) -1.96 1.37 0.04"}, "run_times": ["a search for a fragment's poses with the learned potential PET-MAD (90 atoms): 523 s on 16 vCPUs (AMD EPYC).", "relaxations with a learned potential, and not DFT (90 atoms): 18 s on one shared H100.", "rev-vdW-DF2 relaxation of a slab, 6 runs (87 to 90 atoms): 36 to 215 s each on 16 vCPUs (AMD EPYC, Intel Xeon).", "rev-vdW-DF2 single point on a slab, with a search for lower electronic states, 3 runs (87 to 90 atoms): 24 to 441 s each on 16 vCPUs (AMD EPYC).", "r²SCAN+rVV10 single point on a slab, with a search for lower electronic states, 2 runs (87 to 90 atoms): 135 to 168 s each on 16 vCPUs (AMD EPYC).", "optB88-vdW single point on a slab, with a search for lower electronic states, 2 runs (87 to 90 atoms): 43 to 82 s each on 16 vCPUs (AMD EPYC).", "RPBE single point on a slab, with a search for lower electronic states, 2 runs (87 to 90 atoms): 48 to 73 s each on 16 vCPUs (AMD EPYC).", "rev-vdW-DF2 force constants of an adsorbate by finite differences in the DFT code (90 atoms): 506 s on 16 vCPUs (AMD EPYC)."]}